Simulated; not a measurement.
{"formula": "Cr2MnC", "space_group": "Cmcm", "property": "altermagnetism and spin splitting", "method": {"name": "r²SCAN", "program": "dft", "known_error": "Its classing of a given order agreed with a second analysis for all 137 antiferromagnets in our tests, so it is as sure as the calculated order and structure."}, "notes": ["In the calculated order, spins are opposed in all of the Cr–Cr pairs at 2.39 Å and in none at 2.47 Å. The real crystal's pattern can be another.", "The remaining notes are on the crystal's structure and ground state.", "r²SCAN puts the magnetic metals Cr, Fe and Co too low in energy beside many of their compounds, so one that has been made can seem unstable, most of all where that element is among its competing phases.", "r²SCAN can give a metal moments that are too large, or that the real one lacks, and can choose the wrong order."], "values": {"is_altermagnet": false, "largest_spin_moment_within_a_sphere_μB": 2.95}, "structure": {"cell": {"a": 2.85, "b": 8.666, "c": 6.606}, "sites": [["Cr", "8f", 0, 0.1503, 0.0631], ["Mn", "4c", 0, 0.4328, 0.25], ["C", "4c", 0, 0.7502, 0.25]], "relaxed_in": "r²SCAN", "starting_structure": "a calculated one from the Alexandria database"}, "ground_state": {"method": "r²SCAN", "program": "dft", "energy_above_hull_meV_per_atom": 92, "magnetic_order": "antiferromagnetic"}, "notes_on_the_results": {"notes": ["It isn't an altermagnet, since a translation takes one spin's atoms to the other's, which makes the two spins' bands the same at every k-point. None of the orders that were searched is one."]}}